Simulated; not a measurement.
{"formula": "K2MoO3S", "space_group": "C2/m", "property": "lattice thermal conductivity", "of": {"temperature_K": 600}, "method": {"name": "the phonons' Boltzmann equation with three-phonon, four-phonon and isotope scattering, and wave-like tunnelling between branches, on forces from r²SCAN", "program": "The DFT code, phono3py 4.13 and FourPhonon 1.3, with our own scripts for the force constants", "known_error": "In our tests near 300 K, some in PBEsol, crystals that were too anharmonic for this method or had imaginary modes came out at 0.3 to 4 times the measured value."}, "notes": ["The crystal is taken as perfectly ordered, and any mixing of its elements on one kind of site, as in a solid solution, would usually lower the conductivity, and greatly if their masses differ widely.", "An element's sites are numbered in the order in which the structure lists them.", "Wavevectors q are in the reciprocal axes of the conventional cell.", "The remaining notes are on the crystal's structure and ground state.", "In a wide-gap oxide of Ti, V, Nb, Ta, Mo or W, the gap in r²SCAN is typically 0 to 15% below the measured edge of absorption, by our tests."], "caution": "Some of these results are doubtful; see the notes after them.", "values": {"conductivity_W_per_m_K": null}, "structure": {"cell": {"a": 12.953, "b": 6.144, "c": 7.611, "beta": 109.24}, "sites": [["K", "4i", 0.0077, 0, 0.2952], ["K", "4i", 0.3265, 0, 0.7645], ["Mo", "4i", 0.3503, 0, 0.2908], ["O", "4i", 0.4493, 0, 0.1802], ["O", "8j", 0.1343, 0.2659, 0.5699], ["S", "4i", 0.1811, 0, 0.0824]], "relaxed_in": "r²SCAN", "starting_structure": "a calculated one from the Materials Project"}, "ground_state": {"method": "r²SCAN", "program": "dft", "energy_above_hull_meV_per_atom": 0, "magnetic_order": "none"}, "notes_on_the_results": {"notes": ["The conductivity isn't settled, since at 600 K the calculated widths of its phonons are on average 47.4% of their frequencies, counting none as over 100%, and we trust this perturbation theory only up to 8%. Without four-phonon scattering, whose calculated rates are unsure once they are so high, the mean width would be 10.3%. The fitted force constants give no imaginary phonon.", "The solution itself came to 0.57 W/(m K), as a mean over directions. That and the figures below may be far off, and count as no values. In our tests, crystals that were too anharmonic mostly came out at 0.4 to 0.9 times their measured conductivities, but CuI at 4 times. The force constants were fitted to the forces in 100 randomly displaced supercells, with Born charges found by perturbation theory with r²SCAN.", "By direction, the solution came to 0.54 W/(m K) along a, 0.64 along b and 0.58 along c, and its principal values are 0.45, 0.61 and 0.64. The lowest lies 28° from the normal to b and c.", "The heat capacity is 1.91 MJ/(m³ K). In displacements as large as classical thermal motion's, the cubic forces are 23% of the harmonic ones. The strongest bonds set that figure, which says little of a loosely held atom. Over all the modes, most of which carry little heat, the phonons' widths are on average 47.4% of their frequencies, and would be 10.3% without four-phonon scattering. Four-phonon collisions make 65% of the scattering of those that carry the heat.", "Half of the heat is carried by phonons below 49 cm⁻¹, and nine tenths below 488, in a spectrum that reaches 919 and whose widest gap runs from 501 to 832. Half is carried by free paths of over 0.43 nm, in modes that hold 1.4% of the heat capacity. Half is carried by phonons that are faster than 2.0 km/s, and half by those that live longer than 0.30 ps. These medians follow whichever modes still carry the heat, so more scattering can raise them.", "By frequency, in steps of 50 cm⁻¹ from zero, the shares of the heat are 50, 13, 9, 4, 1, 0, 5, 0, 0 and 13%, with 5% above 500. By branch, counted from the lowest at each wavevector, the first 6 carry 10, 24, 20, 1, 2 and 2%, and the other 36 together 41%.", "These are the 8 modes with the largest shares of the heat on this mesh of 630 wavevectors, each with its number of equivalent wavevectors, its frequency, speed and lifetime, and their joint share: branch 3 at q = (1/5, 0, 0), ×2, 23 cm⁻¹, 4.2 km/s, 2.2 ps, 5.2%; branch 3 at q = (1/5, 0, −1/7), ×2, 26 cm⁻¹, 3.6 km/s, 1.8 ps, 3.8%; branch 2 at q = (0, 0, 1/7), ×2, 14 cm⁻¹, 2.4 km/s, 3.3 ps, 3.0%; branch 2 at q = (1/5, 0, 0), ×2, 13 cm⁻¹, 2.5 km/s, 3.4 ps, 2.7%; branch 3 at q = (0, 0, 1/7), ×2, 27 cm⁻¹, 4.2 km/s, 0.91 ps, 2.5%; branch 2 at q = (1/5, 0, −1/7), ×2, 14 cm⁻¹, 2.4 km/s, 2.7 ps, 2.5%; branch 1 at q = (0, 1/9, 0), ×2, 2 cm⁻¹, 2.4 km/s, 2.1 ps, 1.9%; branch 3 at q = (0, 1/9, 0), ×2, 25 cm⁻¹, 3.9 km/s, 0.49 ps, 1.2%. The modes nearest Γ also stand for the longer waves that the mesh misses, so their shares, and those of the lowest frequencies, depend on the mesh. The four-phonon rates are sampled at random, so the lifetime and share of a mode that is scattered mostly that way can be far off.", "It would be 49% higher without four-phonon scattering, the same with one isotope of each element, and the same by relaxation times, which treat every collision as resisting the flow. Tunnelling between modes gives 90% of it, or 0.51 W/(m K), which is left out of the shares of the heat above. In grains of 100 nm, whose walls scatter every phonon, it is 0.57 W/(m K), or 100% as much. That includes 0.51 W/(m K) of tunnelling, which was calculated again with the walls' scattering added to the modes' widths. Of the heat in those grains, tunnelling aside, half is carried below 53 cm⁻¹ and nine tenths below 488, and the lowest three branches carry 52%. With tunnelling, the conductivity within such a grain is 0.54 W/(m K) along a, 0.64 along b and 0.58 along c. Tunnelling isn't calculated again for the mean values without four-phonon scattering and with one isotope of each element, but is held at 0.51 W/(m K).", "By the fitted force constants, the lowest optical mode at Γ is 51 cm⁻¹, moving the atoms mostly along b, with 43% of its kinetic energy on O (42% on O2), 30% on K (19% on K1 and 11% on K2) and 24% on Mo; and the lowest mode of the waves that double the cell, at the zone-boundary point q = (1, 0, 0), is 15 cm⁻¹, moving the atoms mostly along b, with 39% of its kinetic energy on O (26% on O1 and 13% on O2), 30% on K (16% on K1 and 13% on K2), 16% on Mo and 15% on S. Under 40 cm⁻¹ the fit can be off by tens of cm⁻¹, and can hide a weak instability. A mode can be low because its atoms are heavy, so these shares needn't show which atom is held most loosely.", "At 600 K its phonons are strongly damped. Heat then also shifts their frequencies, which is left out, and can change the value by a third or more. The widths and the four-phonon share may be too high, and the conductivity too low, since the crystal has stiff bonds, with phonons up to 919 cm⁻¹, and where such bonds swing, as in a molecular ion, this method can overstate four-phonon scattering.", "In its harmonic spectrum, by frozen waves, a mode at Γ or on the zone's boundary is too soft, beside the calculation's noise, to be sure of its frequency or that it's real."]}, "run_times": {"this_property": ["Drawing of randomly displaced supercells: 1 s on 4 vCPUs (AMD EPYC).", "r²SCAN single point, 30 runs: from 15 s (56 atoms, 2 k-points) to 27 s (70 atoms, 2 k-points) on 4 vCPUs (AMD EPYC), summing to 11 min.", "r²SCAN single point, 74 runs: from 6 s (56 atoms, 4 k-points) to 23 s (70 atoms, 2×2×2 k-mesh) on 16 vCPUs (AMD EPYC), summing to 15 min.", "r²SCAN DFPT permittivity and Born charges with their ground state (14 atoms, 36 k-points, further k-points of its own for the field's response): 13 s on 16 vCPUs (AMD EPYC).", "phono3py and FourPhonon, phonon Boltzmann transport with three-phonon scattering and randomly sampled four-phonon processes, after a fit of force constants to given forces (14 atoms, 630 three-phonon q-points): 6.8 min on 16 vCPUs (Intel Xeon).", "Together these used 6.5 vCPU-hours."]}}